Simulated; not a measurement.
{"material": "5 layers of WS₂, stacked as AbA BaB CbC BaB AbA", "series": ["5 layers of WS₂: the stacking changes"], "method": "Plane-wave PAW DFT in VASP, with static nuclei and a dipole correction, for a free-standing stack. It's relaxed in r²SCAN+rVV10 at 380 eV and 12×12 k-points, and again in each of rev-vdW-DF2, optB86b-vdW and LDA, on that method's own lattice. The lattice is the lone layer's. HSE06-D3(BJ) gives single points on the r²SCAN+rVV10 structures, at 350 eV and 6×6 k-points. Levels are generalised Kohn–Sham ones, on the mesh and the lines of symmetry, or for HSE06 on its mesh and at the main method's edges and valleys. Spin–orbit coupling is left out unless it's named, and starts with spin were tried in r²SCAN+rVV10. Each layer's type of structure is assumed, and it may never have been made in that form. The stacking is chosen, and keeps its threefold symmetry. It needn't be the lowest. The FFT grids are set by hand, so that compared runs share them, and VASP warns wherever one is under its accurate size.", "definitions": "A stacking's letters are its planes' sites from the bottom, with capitals for the anions and a space between layers. Two layers are parallel if the sites run the same way from the first plane of each to its second. The binding energy is against the layers alone on the same lattice, per area of one interface, and a spacing is between the facing planes of atoms. The potential's step is the electrostatic potential in the vacuum above less that below, and so is positive where the dipole points up. An electron's vacuum level is that much higher below than above. The polarisation is the dipole per area, which is ε₀ times the step. The moved electrons are those that cross the middle of a gap as the layers are put together.", "known_errors": ["Against measurements, r²SCAN+rVV10's mean absolute error, as a share of their mean, is 16% for the steps of BN's and four dichalcogenides' parallel stacks of 2 to 6 layers (chiefly Wang et al., arXiv:2108.07659, and Cao et al., arXiv:2407.20303; 14 values, mostly too low; 18% in changes between like cases, with 13 of 16 the right way; mark met); 0.3% for hexagonal layers' lattice constants, against their bulk crystals' (11 values, mostly too high; 2.2% in changes between like cases, with 53 of 53 the right way; mark met); 1.6% for the distances between layers' middles, against their bulk crystals' (13 values, mostly too high; 3.4% in changes between like cases, with 67 of 67 the right way; mark met). The marks are our own, and were set beforehand.", "r²SCAN+rVV10's steps are 10% off measured ones in bilayers and 20% in thicker stacks, for BN and dichalcogenides. It puts MoS₂'s above those of WS₂, MoSe₂ and WSe₂, where the one study of all four puts it lowest.", "The LDA has no long-range dispersion. Its binding energies in an early sample of bilayers differ from r²SCAN+rVV10's by 34% (144 cases, mostly below, and 50% at worst).", "Band edges and gaps weren't checked against measurements. These methods' gaps, HSE06's included, are usually under a free layer's quasiparticle gap."], "layers": [{"layer": "WS₂", "structure": "trigonal prismatic (H)", "r²SCAN+rVV10": {"own_lattice_constant_A": 3.173, "strain_percent": 0.0, "size_of_its_own_step_V": 0.0}}], "each_layer_against_the_one_below": ["antiparallel", "parallel", "parallel", "antiparallel"], "lattice_constant_A": {"r²SCAN+rVV10": 3.173, "rev-vdW-DF2": 3.17, "optB86b-vdW": 3.168, "LDA": 3.131}, "binding_energy_meV_per_A2": {"r²SCAN+rVV10": 22.52, "LDA": 12.39}, "spacings_from_the_bottom_A": {"r²SCAN+rVV10": [3.135, 3.118, 3.118, 3.135], "rev-vdW-DF2": [3.056, 3.05, 3.05, 3.056], "optB86b-vdW": [3.075, 3.066, 3.066, 3.075], "LDA": [2.948, 2.942, 2.942, 2.948]}, "potential's_step_mV": {"r²SCAN+rVV10": 0.0, "rev-vdW-DF2": 0.0, "optB86b-vdW": 0.0, "LDA": 0.0, "HSE06-D3(BJ)": 0.0}, "methods_agree_on_its_sign": "too small to tell", "polarisation_pC_per_m": {"r²SCAN+rVV10": 0.0, "rev-vdW-DF2": 0.0, "optB86b-vdW": 0.0, "LDA": 0.0, "HSE06-D3(BJ)": 0.0}, "rise_of_the_mean_potential_at_the_atoms_from_each_layer_to_the_next_mV": {"r²SCAN+rVV10": [7.5, 55.5, -55.5, -7.5], "rev-vdW-DF2": [8.8, 61.0, -61.0, -8.8], "rev-vdW-DF2 with spin–orbit coupling": [9.0, 60.5, -60.5, -9.0], "optB86b-vdW": [7.9, 57.4, -57.4, -7.9], "LDA": [13.0, 78.4, -78.4, -13.0], "HSE06": [6.7, 49.7, -49.7, -6.8]}, "electrons_moved_up_across_each_gap_1e12_per_cm2": {"r²SCAN+rVV10": [-0.05, -1.73, 1.73, 0.05]}, "gap_eV": {"r²SCAN+rVV10": 1.249, "rev-vdW-DF2": 1.075, "rev-vdW-DF2 with spin–orbit coupling": 0.964, "optB86b-vdW": 1.107, "LDA": 0.953, "HSE06": 1.69}, "valence_and_conduction_edges_against_the_vacuum_above_eV": {"r²SCAN+rVV10": [-5.342, -4.093], "rev-vdW-DF2": [-5.382, -4.307], "rev-vdW-DF2 with spin–orbit coupling": [-5.377, -4.413], "optB86b-vdW": [-5.351, -4.244], "LDA": [-5.309, -4.356], "HSE06": [-5.543, -3.853]}, "their_places": {"r²SCAN+rVV10": ["Γ, with 6%, 26%, 34%, 26% and 6% on the layers from the bottom", "0.53 of the way from Γ to K, with 9%, 23%, 37%, 23% and 9% on the layers from the bottom"], "rev-vdW-DF2 with spin–orbit coupling": ["Γ, with 6%, 27%, 34%, 27% and 6% on the layers from the bottom", "0.53 of the way from Γ to K, with 4%, 23%, 45%, 23% and 4% on the layers from the bottom"], "HSE06": ["Γ, with 6%, 26%, 35%, 26% and 6% on the layers from the bottom", "K, with 0%, 0%, 100%, 0% and 0% on the layers from the bottom"]}, "r²SCAN+rVV10_structure": {"cell_A": [[2.7482, -1.5867, 0.0], [2.7482, 1.5867, 0.0], [0.0, 0.0, 43.0]], "fractional_positions": {"S": "0.0000 0.0000 0.1726; 0.0000 0.0000 0.2454; 0.3333 0.3333 0.3183; 0.3333 0.3333 0.3911; 0.6667 0.6667 0.4636; 0.6667 0.6667 0.5364; 0.3333 0.3333 0.6089; 0.3333 0.3333 0.6817; 0.0000 0.0000 0.7546; 0.0000 0.0000 0.8274", "W": "0.3333 0.3333 0.2090; 0.0000 0.0000 0.3547; 0.3333 0.3333 0.5000; 0.0000 0.0000 0.6453; 0.3333 0.3333 0.7910"}}, "run_times": ["r²SCAN+rVV10 relaxation in VASP, 3 runs (3 atoms): 62 to 98 s each on 8 vCPUs (AMD EPYC).", "r²SCAN+rVV10 relaxation in VASP (15 atoms): 874 s on 16 vCPUs (AMD EPYC).", "r²SCAN+rVV10 single point and bands in VASP (15 atoms): 377 s on 32 vCPUs (AMD EPYC).", "rev-vdW-DF2 relaxation in VASP, 3 runs (3 to 15 atoms): 80 to 328 s each on 8 vCPUs (AMD EPYC).", "rev-vdW-DF2 single point and bands in VASP (15 atoms): 240 s on 16 vCPUs (AMD EPYC).", "rev-vdW-DF2 single point and bands with spin–orbit coupling in VASP (15 atoms): 1,005 s on 32 vCPUs (AMD EPYC).", "optB86b-vdW relaxation in VASP, 3 runs (3 to 15 atoms): 68 to 425 s each on 8 vCPUs (AMD EPYC).", "optB86b-vdW single point and bands in VASP (15 atoms): 234 s on 16 vCPUs (AMD EPYC).", "LDA relaxation in VASP, 3 runs (3 to 15 atoms): 35 to 566 s each on 8 vCPUs (AMD EPYC).", "LDA single point and bands in VASP (15 atoms): 293 s on 16 vCPUs (AMD EPYC).", "r²SCAN+rVV10 single points with spin in VASP (15 atoms): 1,417 s on 16 vCPUs (AMD EPYC).", "r²SCAN+rVV10 single points of the layers, together and alone, in VASP (15 atoms): 550 s on 16 vCPUs (AMD EPYC).", "HSE06-D3(BJ) single point in VASP (15 atoms): 1,201 s on 32 vCPUs (AMD EPYC)."]}